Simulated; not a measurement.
{"formula": "MgSb2O4", "space_group": "P4_2/mbc", "property": "relaxed structure and formation energy", "method": {"name": "r²SCAN", "program": "dft", "known_error": "On oxides and halides in our tests, it missed measured formation enthalpies by 0.07 eV per atom and volumes by 1% on average. Its competing phases and elements may have used one too. Put on one zero, their energies agreed within 0.13 meV per atom in nine of ten, but about one magnetic run in fifty ended in another state."}, "notes": ["A learned potential took the relaxation's first steps, and DFT finished it. No distortion of lower symmetry was looked for, except any that an order of spins or orbitals brings, so the crystal may be unstable against one.", "The values with spin–orbit coupling rest on a further run, with no atom moved. All the others leave it out.", "The hull is built from a list of measured and predicted phases of these elements, in the same method. Most of those were relaxed by a learned potential and then loosely by DFT, which in a few left the potential's cell as it was.", "A label such as O1 counts that element's sites, in the structure's order.", "The formation energy is relative to hcp Mg, rhombohedral Sb and O₂ molecules.", "The gap in r²SCAN is typically 20 to 30% too narrow, by our tests."], "structure": {"cell": {"a": 8.506, "c": 5.957}, "sites": [["Mg", "4d", 0, 0.5, 0.25], ["Sb", "8h", 0.1651, 0.1751, 0], ["O", "8g", 0.1773, 0.6773, 0.25], ["O", "8h", 0.1341, 0.4002, 0]], "relaxed_in": "r²SCAN", "before_relaxation": {"source": "a calculated one from the Materials Project", "space_group": "P4_2/mbc", "cell": {"a": 8.477, "c": 5.949}, "sites": [["Mg", "4d", 0, 0.5, 0.25], ["Sb", "8h", 0.1647, 0.1741, 0], ["O", "8g", 0.1769, 0.6769, 0.25], ["O", "8h", 0.1356, 0.4008, 0]]}}, "values": {"formation_energy_eV_per_atom": -1.911, "energy_above_hull_meV_per_atom": 0, "cohesive_energy_eV_per_atom": 4.51, "band_gap_eV": 2.82, "gap_is_direct": true, "least_direct_gap_eV": 2.82, "density_g_per_cm3": 5.11, "volume_Å3_per_atom": 15.39, "magnetic_order": "none", "formation_energy_with_spin_orbit_eV_per_atom": -1.901, "band_gap_with_spin_orbit_eV": 2.8, "least_direct_gap_with_spin_orbit_eV": 2.8, "dimensions_of_bonding": 3, "is_polar": false, "nearest_neighbours_Å": {"Sb–O": 1.93, "Mg–O": 2.06}, "neighbours": {"Mg": "6 O (4 at 2.06 and 2 at 2.13 Å) [MgO₆ octahedron, angles 84 to 96°]", "Sb": "3 O (1 at 1.93 and 2 at 2.00 Å) [SbO₃ trigonal pyramid]", "O1": "2 Sb at 2.00 Å and 1 Mg at 2.13 Å", "O2": "1 Sb at 1.93 Å and 2 Mg at 2.06 Å"}, "shortest_distances_of_other_pairs_Å": {"Mg–Mg": 2.98, "Mg–Sb": 3.44, "Sb–Sb": 3.54}, "lowest_mixture_of_other_formulas": [{"formula": "Mg4Sb2O9", "space_group": "P-3c1", "share_of_atoms": 0.536, "formation_energy_eV_per_atom": -2.375, "structure_is_from": "Alexandria"}, {"formula": "Sb2O3", "space_group": "Fd-3m", "share_of_atoms": 0.417, "formation_energy_eV_per_atom": -1.406, "structure_is_from": "the Materials Project"}, {"formula": "Sb", "share_of_atoms": 0.048}], "energy_above_that_mixture_meV_per_atom": -53}, "measured": ["Measured: density 5.09 g/cm³."], "notes_on_the_results": {"notes": ["Through its 6 O, Mg shares edges with 2 Mg, and corners with 8 Sb. Through its 3 O, Sb shares corners with 4 Mg and 2 Sb (Sb–O–Sb 124°).", "Learned potentials relaxed some other structures of this formula and put them higher, and DFT didn't calculate them. The nearest are in space groups C2/m and P1, and are estimated to lie about 135 and 180 meV per atom higher.", "The relaxed crystal is itself among the listed phases, one from the Materials Project, and the Materials Project or the COD lists a sample in its space group.", "No moments survive from a start with parallel spins.", "The band gap is direct, at Γ."]}, "run_times": {"relaxation_and_ground_state": ["r²SCAN single point, 3 runs (28 atoms): from 7 s (16 k-points) to 21 s (24 k-points, spin-polarised) on 4 vCPUs (AMD EPYC), summing to 41 s.", "r²SCAN relaxation (28 atoms, 24 k-points, 5 steps): 9 s on 16 vCPUs (AMD EPYC).", "r²SCAN single point with band energies (28 atoms, 24 k-points, bands at 58 k-points): 15 s on 16 vCPUs (AMD EPYC).", "r²SCAN single point with band energies (28 atoms, 24 k-points, bands at 5 k-points): 12 s on 4 vCPUs (AMD EPYC).", "r²SCAN+SOC single point with band energies, 2 runs (28 atoms, 16 k-points, bands at 12 k-points): 17 to 22 s each on 16 vCPUs (AMD EPYC).", "Together these used 20 vCPU-minutes."]}}